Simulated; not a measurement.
{"material": "amorphous P₀.₆Zr₀.₄O₂.₃ on monolayer WS₂", "family": "amorphous insulators on monolayer channels", "design": {"channel": "WS2", "host": "P", "guest": "Zr", "share": 0.4, "nitrogen": 0}, "what": "one periodic stack of amorphous P₀.₆Zr₀.₄O₂.₃ and monolayer WS₂, with two interfaces", "formula": "W12Zr15H8O89P22S24", "method": "A stack is periodic, with one perfect trigonal prismatic sheet of 12 formula units between the two faces of a film of the insulator. The film was melted and quenched alone by the learned potential PET-MAD, with every mass set to 25 u, and four hydrogens on each face, which extra anions balance (two H₂O in an oxide). Restraints kept it within 21 Å, the anions apart, and each hydrogen on an anion near its face. That potential, with D3's dispersion, laid the sheet on the film and set the stack's height. Then r²SCAN+rVV10 relaxed its atoms for up to about eight steps at Γ, and r²SCAN at one other k-point lined up the sheet and the film's middle by the potentials at their atoms. The insulator's edges are medians over 6 cells of the glass alone, which PET-MAD quenched and r²SCAN relaxed. They are from PBE0 with 1/ε∞ of exact exchange, in one snapshot of PET-MAD's zero-point and 300 K vibrations. The sheet is cut from the 2H crystal, as r²SCAN+rVV10 relaxes that. Its edges are the free sheet's in HSE06, each moved as spin–orbit coupling moves r²SCAN's. The code is our DFT code, but for the crystal, the spin–orbit shifts and the glass's ε∞, which are VASP's.", "check_against_measurements": {"summary": "This method failed its check, against 20 barriers for holes by photoemission on MoS₂ and WS₂ of one or more layers. A change of insulator was 1.31 eV off (root mean square), where 0.5 was allowed and predicting no change gives 1.28. The values were 1.0 eV off, and the worst, one each of TiO₂ and ZnO, 2.5 eV. Three changes of channel on silica were 0.95 eV off, against 0.57. Six conduction edges by internal photoemission were from 0.4 eV too low to 1.4 eV too high. These figures are from before hydrogen was tethered to the anions in the melt. The channel's gap, which the barrier for electrons subtracts, is unchecked, as are the density, the permittivity and the bonds.", "properties": {}}, "caveats": ["The barriers rest on the dipoles of the film's faces, which the potential and the assumed amount of hydrogen set, and the standard errors leave that out. The potential feels no long-range field, and nothing keeps a film unpolarised. So a stack's barriers are for the film's middle, between faces whose own can differ by 2 eV. An insulator that is grown on a sheet may meet it quite differently, and its screening of the sheet's gap isn't included.", "A stack has a gap if r²SCAN gives it over 0.3 eV at its one k-point. The others are averaged in, and the mean is unsound if they are the majority.", "By our own rule, a cell is partly crystallised if its cations' strongest Bragg peak is over half a perfect crystal's. Glassy ones have 0.15 to 0.4 of it, and some lie between.", "The hybrid's gaps of these glasses can miss those of real films by about 2 eV either way. Silica's is 9.9 eV against a measured 8.9 (Afanas'ev and Stesmans, 2000).", "The quick quench leaves defects in some films, such as molecules of water, or silicon with under four anions."], "this_stack": {"electron_barrier_ev": 1.782, "hole_barrier_ev": 3.708, "r2scan_gap_at_one_k_point_ev": 2.462}, "mean_of_all_stacks": {"electron_barrier_ev": 1.381, "hole_barrier_ev": 4.11, "percent_with_a_gap": 100.0}, "partly_crystallised": false, "strongest_bragg_peak_of_the_cations": 0.187, "closest_pair_across_without_hydrogen": {"atoms": "S–O", "angstrom": 2.93}, "hydrogens_on_no_anion": 0, "oxygens_with_two_or_more_hydrogens": 1, "quench_ps": 14.4, "structure_from_learned_potential": {"lattice_angstrom": [[10.97, 0.0, 0.0], [-5.485, 9.5, 0.0], [0.0, 0.0, 26.025]], "sites_fractional": [["W", 0.1572, 0.6574, 0.0606], ["S", 0.8228, 0.3245, 0.0002], ["S", 0.8228, 0.3251, 0.1202], ["W", 0.3233, 0.9909, 0.0612], ["S", 0.9902, 0.6582, 0.0006], ["S", 0.9901, 0.6569, 0.1201], ["W", 0.1567, 0.1581, 0.0609], ["S", 0.8233, 0.824, 0.0012], ["S", 0.8241, 0.8255, 0.1207], ["W", 0.3232, 0.4915, 0.0611], ["S", 0.9901, 0.158, 0.0007], ["S", 0.9887, 0.1586, 0.1201], ["W", 0.4898, 0.8249, 0.0611], ["S", 0.1571, 0.4907, 0.0005], ["S", 0.1553, 0.4905, 0.1208], ["W", 0.4901, 0.325, 0.0614], ["S", 0.157, 0.9909, 0.0014], ["S", 0.1563, 0.9914, 0.1209], ["W", 0.6562, 0.6576, 0.0611], ["S", 0.3238, 0.3251, 0.0013], ["S", 0.323, 0.3249, 0.121], ["W", 0.8226, 0.9917, 0.0606], ["S", 0.4901, 0.6582, 0.0011], ["S", 0.4903, 0.6585, 0.1212], ["W", 0.656, 0.1579, 0.0606], ["S", 0.3238, 0.8251, 0.0008], ["S", 0.3226, 0.8243, 0.1212], ["W", 0.8231, 0.4908, 0.0604], ["S", 0.4888, 0.1579, 0.001], ["S", 0.4898, 0.1579, 0.1212], ["W", 0.9908, 0.8245, 0.061], ["S", 0.6562, 0.4911, 0.0012], ["S", 0.6581, 0.4922, 0.1212], ["W", 0.9893, 0.3248, 0.0604], ["S", 0.656, 0.9911, 0.0006], ["S", 0.6569, 0.9923, 0.121], ["O", 0.0469, 0.5879, 0.5349], ["O", 0.4475, 0.9969, 0.2606], ["P", 0.1361, 0.5296, 0.5559], ["Zr", 0.2976, 0.2673, 0.6038], ["O", 0.8845, 0.0537, 0.7546], ["Zr", 0.5148, 0.1759, 0.3049], ["O", 0.9461, 0.4149, 0.3199], ["Zr", 0.9, 0.9162, 0.8065], ["Zr", 0.2517, 0.2433, 0.2756], ["O", 0.2466, 0.0646, 0.4062], ["O", 0.6097, 0.9459, 0.5307], ["P", 0.7175, 0.056, 0.3774], ["O", 0.8995, 0.2013, 0.482], ["Zr", 0.0856, 0.4539, 0.8095], ["Zr", 0.8359, 0.5191, 0.5135], ["O", 0.1918, 0.4723, 0.5144], ["O", 0.5771, 0.3494, 0.4845], ["P", 0.3204, 0.7839, 0.617], ["O", 0.1163, 0.3213, 0.8593], ["O", 0.4506, 0.4697, 0.5901], ["O", 0.2698, 0.855, 0.3493], ["O", 0.9597, 0.9333, 0.582], ["Zr", 0.697, 0.2661, 0.8173], ["O", 0.7061, 0.5677, 0.5605], ["O", 0.9664, 0.8167, 0.6617], ["O", 0.2065, 0.6284, 0.8394], ["O", 0.9993, 0.7844, 0.2237], ["O", 0.9904, 0.0548, 0.6708], ["O", 0.3293, 0.3095, 0.8429], ["O", 0.4291, 0.5584, 0.7135], ["P", 0.871, 0.472, 0.7177], ["Zr", 0.8484, 0.277, 0.6111], ["Zr", 0.5706, 0.7859, 0.4763], ["O", 0.4829, 0.2267, 0.8034], ["O", 0.1957, 0.4049, 0.7561], ["O", 0.774, 0.7797, 0.7285], ["O", 0.8667, 0.4074, 0.4543], ["O", 0.5747, 0.6959, 0.5437], ["P", 0.1626, 0.2129, 0.8594], ["P", 0.4173, 0.5722, 0.3224], ["O", 0.3392, 0.4569, 0.2818], ["O", 0.7228, 0.9, 0.8351], ["P", 0.9025, 0.765, 0.7167], ["O", 0.2454, 0.3346, 0.6701], ["O", 0.4579, 0.2884, 0.2521], ["O", 0.824, 0.0174, 0.3507], ["O", 0.9555, 0.7426, 0.4962], ["O", 0.0039, 0.7144, 0.3143], ["O", 0.541, 0.297, 0.3678], ["O", 0.4734, 0.7167, 0.2964], ["O", 0.0062, 0.5115, 0.7453], ["O", 0.6934, 0.4346, 0.8627], ["P", 0.0237, 0.6833, 0.2597], ["O", 0.7897, 0.363, 0.5581], ["O", 0.793, 0.6845, 0.8254], ["O", 0.6277, 0.1109, 0.6038], ["O", 0.8721, 0.0686, 0.2553], ["O", 0.1528, 0.2131, 0.5564], ["O", 0.6502, 0.9493, 0.4197], ["O", 0.7426, 0.3632, 0.7492], ["P", 0.48, 0.2218, 0.5166], ["O", 0.3913, 0.9155, 0.5769], ["O", 0.0725, 0.1927, 0.3198], ["P", 0.8694, 0.3838, 0.2714], ["O", 0.8965, 0.2203, 0.687], ["O", 0.9104, 0.5321, 0.241], ["O", 0.092, 0.1018, 0.8172], ["O", 0.3285, 0.3219, 0.4286], ["P", 0.431, 0.3277, 0.7992], ["O", 0.3642, 0.3162, 0.7458], ["O", 0.3126, 0.5607, 0.3637], ["O", 0.1596, 0.1473, 0.9096], ["O", 0.0682, 0.3844, 0.4197], ["O", 0.2787, 0.656, 0.5788], ["Zr", 0.5801, 0.7641, 0.6911], ["O", 0.3285, 0.149, 0.4925], ["O", 0.0106, 0.8507, 0.7571], ["O", 0.9102, 0.3104, 0.2287], ["P", 0.3048, 0.4129, 0.7195], ["O", 0.4941, 0.5812, 0.4473], ["O", 0.0983, 0.1216, 0.4617], ["O", 0.8489, 0.6062, 0.7183], ["O", 0.9671, 0.8359, 0.4064], ["O", 0.0627, 0.4225, 0.5981], ["O", 0.4443, 0.7911, 0.6471], ["O", 0.5347, 0.5514, 0.3459], ["O", 0.7073, 0.309, 0.2733], ["O", 0.5984, 0.5889, 0.8918], ["O", 0.9603, 0.9074, 0.8865], ["O", 0.7575, 0.6107, 0.4394], ["P", 0.586, 0.8991, 0.8165], ["O", 0.1707, 0.7042, 0.2495], ["P", 0.8696, 0.0749, 0.6978], ["P", 0.9198, 0.3072, 0.4404], ["O", 0.1888, 0.051, 0.6327], ["O", 0.7316, 0.9647, 0.6742], ["Zr", 0.2827, 0.523, 0.4422], ["O", 0.8103, 0.856, 0.4737], ["O", 0.6269, 0.0589, 0.8142], ["O", 0.8553, 0.4318, 0.6627], ["O", 0.5575, 0.8401, 0.7611], ["O", 0.2784, 0.093, 0.3082], ["O", 0.8877, 0.3477, 0.8369], ["O", 0.9732, 0.9397, 0.3045], ["O", 0.3715, 0.7213, 0.4619], ["O", 0.2041, 0.7796, 0.6451], ["Zr", 0.3551, 0.8178, 0.2918], ["P", 0.0304, 0.9667, 0.6333], ["P", 0.5967, 0.602, 0.5813], ["O", 0.6426, 0.6781, 0.6338], ["O", 0.5273, 0.1086, 0.5139], ["Zr", 0.96, 0.08, 0.5261], ["Zr", 0.1258, 0.916, 0.3512], ["O", 0.4695, 0.8159, 0.8532], ["O", 0.8114, 0.211, 0.3962], ["P", 0.6717, 0.5544, 0.8468], ["P", 0.9359, 0.0575, 0.3046], ["P", 0.5478, 0.0199, 0.5596], ["O", 0.4574, 0.2389, 0.5724], ["Zr", 0.5596, 0.453, 0.4105], ["O", 0.612, 0.0583, 0.3409], ["O", 0.8803, 0.1314, 0.5809], ["P", 0.8762, 0.7677, 0.4536], ["O", 0.5506, 0.4872, 0.8022], ["P", 0.2444, 0.1651, 0.4446], ["O", 0.1431, 0.1675, 0.2139], ["H", 0.8915, 0.2137, 0.2392], ["H", 0.5329, 0.3721, 0.2367], ["H", 0.9744, 0.8433, 0.2448], ["H", 0.0416, 0.1281, 0.2135], ["H", 0.0419, 0.9983, 0.9017], ["H", 0.3048, 0.7065, 0.8457], ["H", 0.895, 0.8548, 0.9138], ["H", 0.5801, 0.6654, 0.8841]]}, "structure_after_r2scan": {"lattice_angstrom": [[10.97, 0.0, 0.0], [-5.485, 9.5, 0.0], [0.0, 0.0, 26.025]], "sites_fractional": [["W", 0.1498, 0.6521, 0.0584], ["S", 0.8156, 0.3189, 0.9976], ["S", 0.8154, 0.3188, 0.1182], ["W", 0.3162, 0.9852, 0.059], ["S", 0.9832, 0.6525, 0.998], ["S", 0.983, 0.6509, 0.1184], ["W", 0.1498, 0.1525, 0.0588], ["S", 0.8159, 0.818, 0.9987], ["S", 0.8161, 0.8194, 0.1189], ["W", 0.3163, 0.486, 0.0589], ["S", 0.9831, 0.1523, 0.9982], ["S", 0.9813, 0.1526, 0.1181], ["W", 0.483, 0.8193, 0.0587], ["S", 0.1501, 0.4858, 0.998], ["S", 0.1485, 0.4851, 0.1189], ["W", 0.4831, 0.3192, 0.0589], ["S", 0.1497, 0.9848, 0.9993], ["S", 0.1497, 0.9856, 0.1193], ["W", 0.6489, 0.6516, 0.0589], ["S", 0.3171, 0.3201, 0.9989], ["S", 0.3168, 0.3196, 0.119], ["W", 0.8156, 0.9858, 0.0583], ["S", 0.4825, 0.6525, 0.9986], ["S", 0.4828, 0.6526, 0.1193], ["W", 0.6493, 0.1521, 0.0582], ["S", 0.3166, 0.8193, 0.9983], ["S", 0.316, 0.8184, 0.1192], ["W", 0.816, 0.4854, 0.0582], ["S", 0.4819, 0.1522, 0.9983], ["S", 0.4834, 0.1522, 0.1191], ["W", 0.9833, 0.8185, 0.059], ["S", 0.6489, 0.4852, 0.9986], ["S", 0.6501, 0.4856, 0.1192], ["W", 0.9823, 0.3192, 0.0581], ["S", 0.6489, 0.9852, 0.9979], ["S", 0.6498, 0.9864, 0.1189], ["O", 0.0497, 0.5921, 0.5367], ["O", 0.4489, 0.0019, 0.2608], ["P", 0.1373, 0.5313, 0.5573], ["Zr", 0.298, 0.2667, 0.6041], ["O", 0.8878, 0.0518, 0.7543], ["Zr", 0.5174, 0.1781, 0.3055], ["O", 0.9483, 0.4176, 0.3213], ["Zr", 0.9075, 0.9189, 0.8082], ["Zr", 0.2536, 0.2453, 0.2743], ["O", 0.2496, 0.0672, 0.407], ["O", 0.6143, 0.9491, 0.5301], ["P", 0.7197, 0.0582, 0.3781], ["O", 0.901, 0.2047, 0.4837], ["Zr", 0.0854, 0.4514, 0.8106], ["Zr", 0.8383, 0.5222, 0.5147], ["O", 0.1907, 0.4726, 0.5155], ["O", 0.5788, 0.3513, 0.4857], ["P", 0.3232, 0.7861, 0.6172], ["O", 0.112, 0.3165, 0.86], ["O", 0.4486, 0.469, 0.5876], ["O", 0.2741, 0.8592, 0.348], ["O", 0.9606, 0.9328, 0.5819], ["Zr", 0.6948, 0.2664, 0.8225], ["O", 0.7063, 0.569, 0.5612], ["O", 0.9658, 0.8155, 0.6615], ["O", 0.209, 0.6268, 0.8396], ["O", 0.0002, 0.7859, 0.2237], ["O", 0.994, 0.0552, 0.6705], ["O", 0.3316, 0.3227, 0.8405], ["O", 0.4248, 0.5626, 0.715], ["P", 0.8654, 0.4662, 0.7201], ["Zr", 0.8493, 0.2772, 0.6122], ["Zr", 0.5725, 0.7865, 0.4762], ["O", 0.483, 0.2299, 0.805], ["O", 0.1929, 0.3984, 0.7568], ["O", 0.7722, 0.7753, 0.728], ["O", 0.8689, 0.4111, 0.4557], ["O", 0.5779, 0.7004, 0.5448], ["P", 0.1677, 0.2154, 0.8587], ["P", 0.4191, 0.574, 0.3235], ["O", 0.3399, 0.4588, 0.2833], ["O", 0.7323, 0.9072, 0.8357], ["P", 0.902, 0.7635, 0.7168], ["O", 0.2484, 0.3378, 0.6698], ["O", 0.4627, 0.2937, 0.2539], ["O", 0.8299, 0.0242, 0.3526], ["O", 0.957, 0.7447, 0.4975], ["O", 0.0059, 0.7186, 0.3147], ["O", 0.541, 0.2973, 0.3696], ["O", 0.4761, 0.7192, 0.2982], ["O", 0.0031, 0.5043, 0.7457], ["O", 0.6947, 0.4403, 0.8647], ["P", 0.0248, 0.6862, 0.2601], ["O", 0.7933, 0.3663, 0.5593], ["O", 0.7983, 0.6887, 0.8262], ["O", 0.6287, 0.1109, 0.6037], ["O", 0.8696, 0.0696, 0.257], ["O", 0.1525, 0.2147, 0.5574], ["O", 0.6514, 0.9492, 0.4198], ["O", 0.7389, 0.3642, 0.7536], ["P", 0.4817, 0.2234, 0.5175], ["O", 0.3936, 0.9147, 0.5757], ["O", 0.0762, 0.1969, 0.3194], ["P", 0.8722, 0.3868, 0.2726], ["O", 0.9005, 0.22, 0.687], ["O", 0.9107, 0.5344, 0.2428], ["O", 0.0992, 0.1053, 0.816], ["O", 0.3297, 0.3236, 0.4299], ["P", 0.4359, 0.3343, 0.7989], ["O", 0.3725, 0.323, 0.7446], ["O", 0.3151, 0.5621, 0.3654], ["O", 0.1733, 0.1505, 0.9078], ["O", 0.0685, 0.3852, 0.4207], ["O", 0.2814, 0.6554, 0.5804], ["Zr", 0.5814, 0.7659, 0.6922], ["O", 0.3298, 0.1514, 0.4938], ["O", 0.0112, 0.8506, 0.7567], ["O", 0.9136, 0.3147, 0.2298], ["P", 0.3049, 0.414, 0.7199], ["O", 0.4958, 0.5818, 0.4491], ["O", 0.0996, 0.1222, 0.4628], ["O", 0.8537, 0.6062, 0.7186], ["O", 0.9721, 0.8387, 0.4076], ["O", 0.063, 0.4247, 0.5997], ["O", 0.4469, 0.7962, 0.648], ["O", 0.5363, 0.5533, 0.3473], ["O", 0.71, 0.3105, 0.2751], ["O", 0.5985, 0.596, 0.8908], ["O", 0.9695, 0.9111, 0.8868], ["O", 0.7609, 0.6128, 0.44], ["P", 0.5924, 0.9007, 0.818], ["O", 0.1718, 0.7073, 0.2498], ["P", 0.8729, 0.0741, 0.6977], ["P", 0.9203, 0.3092, 0.4416], ["O", 0.1904, 0.0494, 0.6323], ["O", 0.7354, 0.9642, 0.6735], ["Zr", 0.2837, 0.5227, 0.4431], ["O", 0.8119, 0.8568, 0.4739], ["O", 0.6258, 0.0579, 0.8178], ["O", 0.8423, 0.4206, 0.6655], ["O", 0.5658, 0.8469, 0.7617], ["O", 0.2795, 0.096, 0.3085], ["O", 0.8877, 0.3502, 0.8379], ["O", 0.9744, 0.9424, 0.3059], ["O", 0.3726, 0.7211, 0.4633], ["O", 0.206, 0.7835, 0.6441], ["Zr", 0.3584, 0.8209, 0.2902], ["P", 0.0317, 0.9657, 0.6332], ["P", 0.5955, 0.6021, 0.5816], ["O", 0.6373, 0.6729, 0.635], ["O", 0.5289, 0.11, 0.5139], ["Zr", 0.9594, 0.0802, 0.5267], ["Zr", 0.1295, 0.9198, 0.351], ["O", 0.4774, 0.8072, 0.8537], ["O", 0.8093, 0.2127, 0.3984], ["P", 0.6747, 0.5604, 0.8476], ["P", 0.9387, 0.0613, 0.3051], ["P", 0.5501, 0.0208, 0.5591], ["O", 0.4601, 0.2389, 0.5737], ["Zr", 0.5629, 0.4552, 0.411], ["O", 0.6146, 0.0605, 0.3415], ["O", 0.8811, 0.131, 0.5821], ["P", 0.8795, 0.7696, 0.4541], ["O", 0.5581, 0.4927, 0.8014], ["P", 0.2458, 0.1666, 0.4454], ["O", 0.1412, 0.1651, 0.2142], ["H", 0.893, 0.2172, 0.2399], ["H", 0.5373, 0.3765, 0.2378], ["H", 0.9714, 0.8431, 0.2437], ["H", 0.0406, 0.1281, 0.2104], ["H", 0.0536, 0.0007, 0.9016], ["H", 0.3085, 0.7017, 0.846], ["H", 0.9054, 0.8583, 0.9146], ["H", 0.578, 0.6713, 0.8828]]}, "definitions": "The barrier for holes is the channel's valence edge less the insulator's, and that for electrons is the insulator's conduction edge less the channel's. By our own rule, the glass's valence edge passes over one filled level for every 20 anions, which in oxides usually puts it 0.2 to 0.7 eV under the highest, and with nitrogen can put it further. Its conduction edge passes over up to as many empty levels that are spread over fewer than ten atoms.", "run_times": ["r²SCAN and HSE06 on the channel in our DFT code, 2 runs (3 to 12 atoms): 22 to 28 s each on 16 vCPUs (AMD EPYC, Intel Xeon).", "melt, quench and vibrations of the glass with PET-MAD, 6 runs (99 atoms): 1,820 to 2,513 s each on 4 vCPUs (AMD EPYC).", "r²SCAN relaxation of the glass in our DFT code, 6 runs (99 atoms): 142 to 941 s each on 16 vCPUs (AMD EPYC, Intel Xeon).", "levels of the glass in our DFT code, once with HSE06 and twice with dielectric-dependent PBE0, 6 runs (99 atoms): 174 to 318 s each on 16 vCPUs (AMD EPYC).", "melt and quench of the film with PET-MAD, 16 runs (134 atoms): 1,453 to 2,413 s each on 4 vCPUs (AMD EPYC, Intel Xeon).", "relaxation of the sheet on the film with PET-MAD and D3, 16 runs (170 atoms): 520 to 1,025 s each on 4 vCPUs (AMD EPYC).", "r²SCAN+rVV10 relaxation of the stack in our DFT code, 16 runs (170 atoms): 60 to 242 s each on 16 vCPUs (AMD EPYC, Intel Xeon)."]}